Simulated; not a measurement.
{"formula": "AgRhF6", "space_group": "P-1", "property": "electric field gradients and quadrupole couplings", "method": {"name": "r²SCAN", "program": "dft", "known_error": "In our tests on 74 crystals, none a known magnet or with a U, 83 quadrupole couplings lay typically 10% from the measured ones, but small ones can be far off, and in four salts with nearly degenerate d orbitals Fe's Mössbauer splittings were mostly 1.6 to 3 times too large."}, "notes": ["The gradients are for atoms at rest. Vzz is the tensor's principal value of largest size. A site's number counts its element's sites in the structure's order.", "The gradients are those of the magnetic state, whose order, uneven filling of the orbitals or slight distortion can give a site a gradient or an asymmetry that the structure's symmetry forbids. Where it makes a site's atoms differ, the largest is given.", "The remaining notes are on the crystal's structure and ground state.", "r²SCAN can choose the wrong magnetic order, or give one to a crystal that really has none."], "caution": "The crystal's structure or ground state is in some doubt; see the notes after the results.", "structure": {"cell": {"a": 4.986, "b": 5.034, "c": 5.551, "alpha": 113.66, "beta": 91.44, "gamma": 118.79}, "sites": [["Ag", "1a", 0, 0, 0], ["Rh", "1f", 0.5, 0, 0.5], ["F", "2i", 0.1222, 0.5741, 0.2775], ["F", "2i", 0.2677, 0.1524, 0.7212], ["F", "2i", 0.4355, 0.1728, 0.2641]], "relaxed_in": "r²SCAN", "starting_structure": "a calculated one from the Alexandria database"}, "values": {"sites": {"Ag": {"Vzz_1e21_V_per_m2": -13.1, "asymmetry": 0.29, "Vzz_axis": "towards a neighbouring F"}, "Rh": {"Vzz_1e21_V_per_m2": -15.6, "asymmetry": 0.36}, "F1": {"Vzz_1e21_V_per_m2": 16.7, "asymmetry": 0.56}, "F2": {"Vzz_1e21_V_per_m2": 17.1, "asymmetry": 0.22}, "F3": {"Vzz_1e21_V_per_m2": 17.6, "asymmetry": 0.59}}}, "ground_state": {"method": "r²SCAN", "program": "dft", "energy_above_hull_meV_per_atom": 0, "magnetic_order": "ferromagnetic"}, "notes_on_the_results": {"notes": ["By Löwdin's projections, Ag's d orbitals hold 9.44 electrons, and dxy + dx²−y² − (dxz + dyz)/2 − dz² is −0.37, with z along the axis of Vzz. These counts move charge from anions to cations, so they compare only between sites with like neighbours, and to about 0.03 electron. A positive imbalance makes Vzz more positive, but uneven p orbitals, which aren't counted, often outweigh it.", "The remaining notes are on the crystal's structure and ground state.", "The crystal's relaxation began in space group C2/m with 8 atoms in the primitive cell, and didn't keep that symmetry.", "Without a U, the gap in r²SCAN of a compound with moments on an open d shell can be several times too narrow.", "The ground state leaves out spin–orbit coupling, which is strong on Rh, and can change or remove the moments, and with them the order and any gap."]}, "run_times": {"this_property": ["r²SCAN single point with electric field gradients (32 atoms, 256 k-points, spin-polarised): 3.6 min on 16 vCPUs (AMD EPYC).", "r²SCAN single point (32 atoms, 256 k-points, spin-polarised): 4.1 min on 16 vCPUs (AMD EPYC).", "Together these used 2.0 vCPU-hours."]}}